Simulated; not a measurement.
{"film": "Ir", "face": "Ir(100)", "precursor": "Ir(CH2CHCH2)3", "co_reactants": ["O3", "H2"], "about": "A calculated cycle of thermal atomic layer deposition (ALD), in growth on one face of the film itself, so it says nothing of nucleation on another material. Its values are calculated, and use a measurement only where they say so. The precursor and the process may never have been tried, and volatility wasn't calculated. * marks an adsorbed species, (g) a gas and (s) a solid. Formulas show which atoms are joined, and no multiple bonds.", "caveat": "In rev-vdW-DF2's tests of this slab with Cl, CO and an adatom, a finer k-mesh than the energies' moved an energy of adsorption by up to 0.009 eV (0.5%), a wider cell (where the site was the same) by 0.02 eV (0.9%), and more held layers by 0.06 eV (3.3%), where the percentages are of those energies' mean size. This face is as it was cut. A real clean Ir(100) takes on a denser, nearly hexagonal top layer, which many adsorbates undo, and which wasn't calculated.", "series": ["Thermal ALD on Ir(100) with O3 and then H2, in which the metal's precursor changes", "Thermal ALD on Ir(100) from Ir(CH2CHCH2)3, in which the co-reactant changes", "Thermal ALD from Ir(CH2CHCH2)3 and O3 and then H2, in which the film or its face changes"], "conditions": "Ir(CH2CHCH2)3 at 10 Pa for 2 s, then O3 at 100 Pa for 10 s, then H2 at 100 Pa for 10 s, each followed by 5 s in vacuum.", "method": {"slab": "The slab was cut from the crystal at rev-vdW-DF2's lattice (a = 3.859 Å), and is 7.7 Å thick, with its lowest 60% of atoms held. In rev-vdW-DF2 its surface energy is 22% above that of the lowest face that was tried, (111).", "dft": "Plane-wave PAW DFT in our DFT code. Each adsorbed fragment and each step was calculated alone on a slab about 11 to 14 Å wide. Learned potentials proposed poses and paths, and rev-vdW-DF2 gave the structures and the adsorbates' harmonic vibrations. r²SCAN+rVV10, optB88-vdW and RPBE are single points on those. optB88-vdW is close kin to rev-vdW-DF2, so their agreement shows little. RPBE has no dispersion, and can leave a molecule unbound on those structures, which acts as a false barrier to its landing, so its kinetics means little for bulky precursors.", "network": "The steps were listed by rule: the loss of each ligand, the scissions of small fragments, chosen transfers of H and of ligands, and the ways to volatile products. A step outside that list may be faster. A metal complex or silane that any of our cycles doses is taken only in the pose in which it lands, even where a step makes it on the face. Some have a form that is lower by 0.2 to about 2 eV, so such a step can be far too slow. A larger ligand breaks down only by the one or two routes that a rough search with the learned potential PET-MAD found easiest, and takes H in one order. That choice matters: for one Ru precursor, adding other cycles' carbon fragments cut the growth 7 to 600 times, and the precursor's own deposition thousands of times.", "rates": "Harmonic transition-state theory, on the adsorbates' own modes less a saddle's lowest, with those under 50 cm⁻¹ raised to that, and ideal gases with their full entropy. There's no tunnelling, and equivalent paths count once. Diffusion and a molecule's landing in its adsorbed state are assumed to have no barrier. An atom joins or leaves a solid, with no barrier, as a bare adatom. On a flat face a lone one usually lies well above the solid, so the last ligand may leave more easily at a real step or island. A metal atom can also do so with one of the face's O, as at a kink, and in a further run with one halogen. Either can give etching, which may or may not be real. Where DFT's layers of a compound film's own elements, or of Al or Zn, gather into islands, atoms also pass straight between those and the solids, which can speed etching as well as growth, though a step's values are a lone adatom's. Other atoms first have to leave theirs.", "simulation": "Our own mean-field rate equations, with 15 sites a nm² and nothing fitted to measurements, ran from the clean face for up to 100 cycles. Residues can go on building up for thousands, so even a growth that isn't marked as still changing may later fall, or stop. By-products never return, one with a metal, Si or B but no C or H leaves no faster than its vapour pressure in that functional allows (where it isn't also a reactant, and the calculated solids and 100 Pa of O2 can make it up; RPBE's is often many powers of ten above the others', and can give false etching), and the face keeps its structure. In a cycle, residues stay on top and block the face, and a solid that their chemical potentials favour is only noted. The precursor was also run by itself, on the steps that all its cycles on this face share, and once more with its metal's carbides, nitrides, oxides and phosphides free to grow and one atomic layer of the film within reach. Any carbon of its own can also become graphite, with no barrier, in a third such run, and in no other. In those three its own O, and its N except on a nitride, are crowded as its other fragments are. No other solid has a surface of its own, so the model can miss the growth of an oxide that ends a real window. The cycles ended sooner only where they repeated exactly, or were very slow to integrate. Any others are marked as still changing if their deposit varied by over 5% plus 0.005 atoms a nm² in the last 30, unless they swing. A swing's mean can depend on the time steps. Bare foreign adatoms that are under 1e-20 a site name no solid, unless the face also holds islands of them, or bare carbon chains.", "crowding": "A fragment's binding weakens as in DFT's layers of it, or of one with the same two or more atoms other than H, and steeply beyond the densest, which a small cell can make too sharp for a large ligand. Any other, and NH3, is raised by the layer's spreading pressure times its van der Waals footprint, and if it's volatile by at most its binding. Any attraction in DFT's layers is left out, unless single atoms gather into islands. A gas with a calculated vapour pressure counts as volatile above 1e-4 Pa, a sharp switch that can itself start or stop the growth. Only this cycle's own layers lend their curves, so another cycle on this face may crowd the same fragment differently. A molecule that may lie on top of the layer takes almost no room, so one that evaporates slowly can pile up past a layer. A metal complex's saddle is raised as its reactants are, and any other by the mean of its two sides. There are no hydrogen bonds between unlike species, so NH3 and H2O are hindered too much. In 5678 of our rev-vdW-DF2 calculations of a fragment or a saddle in a layer of another, made after this rule was chosen, the mean rise was 0.52 eV, and 0.80 eV by this rule, whose mean error was 0.50 eV (77% of the rises' mean size). 40% of those layers were of O, CO, Cl or F, and 75% on pure metals. A full layer can jam, since a step's products need their whole size in it, which can give a false lack of growth. Growth can be very sensitive to those sizes: making one residue 7% smaller cut one cycle's a hundredfold, and giving fragments that differ only in H their own sizes, in place of one, moved some onsets by over 200 K, in several functionals alike. The model also assumes that H crowds only H, that bare metal atoms crowd only each other, that a co-reactant's own O, N, halogen, Si, B, Al or Zn species crowd only each other (but for O beside a halide or oxide precursor), and that all the rest crowd each other. In DFT's layers those groups do crowd each other. The assumption stands in for a real layer's defects and for reactions on top of it, so the groups' amounts can add up to more than a real face holds. One further run has a single group. Where a layer was calculated in two cells, and its lone fragment binds more strongly in the wider one than in the narrower, that gain is left out, as is any smaller repulsion."}, "checks_against_measurements": ["This model missed our pass mark against published processes (70% of each outcome right, and temperatures within 50 K, better than guessing their median and 75% in order). So did an earlier version, whose cases guided its changes. It ran at its own doses, on flat faces, and is fitted to no case, but wasn't built blind to any. Growth counted, self-limited or not, at any temperature that the paper tried, unless one foreign solid stayed favoured. The figures are rev-vdW-DF2's. Its new cases are too few for a pass. Of 6 processes that grew the metal, it grew it in 3, but all of those are just old cases with one more dose. In 6 that grew an oxide or a nitride, it grew no metal, but nothing else either. For 7 precursors, its temperatures of decomposition were a mean 219 K from the published ones (42% of the absolute temperature; +162 K with its sign), or 120 K (23%; +40 K) if their carbon can become graphite, against 85 K for guessing their median. Many of the published ones are only upper bounds, and one is disputed. On the old cases, which are no test of the changes, it grew the metal in 19 of the 24 that did (RPBE in 4, and rev-vdW-DF2 in 2 if every adsorbate crowds every other), and wrongly in 3 of the 11 that didn't. It was off by 78 K (16%; +58 K) in 18 lowest reported temperatures of growth, against 47 K for guessing, and by 267 K (50%; +255 K) in 8 of decomposition, or 126 K (24%; +37 K) with graphite, against 86 K. Temperatures outside 50 to 650 °C count as those ends, and without graphite 9 of the 15 precursors didn't decompose below 650 °C. Most of the processes that grew the metal burn the ligands of Ru, Rh or Ir, and none confirms the model's growth from a chloride, or of a silicide or an aluminide.", "The model also missed our pass mark on published processes for Co, Cu, Ni, Pt, W and four nitrides, with no silicide or aluminide among them. They were listed beforehand, but the model was then changed after runs on closely related cycles, and a few weren't calculated. In rev-vdW-DF2 it grew the metal in 13 of 15 that did (7 if every adsorbate crowds every other, and 4 in RPBE), though two of those were only a Cu precursor's own decomposition. The count stayed at 13 until more of nitrogen's steps were added, which made it 14, but that came after these results had been seen, so the gain is no test. It grew the metal in just 2 of 12 more that had been set aside as poorer tests. It grew a conducting nitride in 2 of 10 that did, and only from 450 °C. Of 28 that gave an oxide, another nitride or nothing, it wrongly grew the conductor in 11 (4 with that crowding), and nothing in 14. With O₂ or O₃ as the only co-reactant, all 12 processes of Co, Cu, Ni and W really gave oxides, but it gave the metal in 7. It was off by a mean 122 K (23% of the absolute temperature; +89 K with its sign) in 11 lowest reported temperatures of growth, most of all on the nitrides, against 79 K for guessing their median. In 11 temperatures of decomposition, many only bounds and none on Cu or Ni, it was off by 264 K (51%; +264 K), or 135 K (26%; +84 K) with graphite, against 66 K. Those figures count as 650 °C the 2 that didn't grow below that, and the 7 that didn't decompose (1 with graphite).", "Against the tabulated enthalpies of 26 whole reactions of 12 precursors (halides, carbonyls and RuO₄), for each molecule of precursor, the mean absolute error was 1.57 eV (47% of the mean size) in rev-vdW-DF2, 1.59 (47%) in r²SCAN+rVV10, 1.94 (57%) in optB88-vdW and 1.76 (52%) in RPBE. Every one was too far uphill in every method, so the methods' spread doesn't show this error. VASP repeated three of them in all but RPBE, and was a further 0.05 to 0.36 eV uphill (2% to 13% of the error). In rev-vdW-DF2, 93 differences between them of over 0.3 eV (5.1 on average) were 15% off, and 95% had the right sign. So rev-vdW-DF2 missed our pass mark (0.5 eV and 15%). For 3 that burn two precursors' ligands, the mean absolute error was 5.53 eV (8.9% of the mean size) in rev-vdW-DF2, 4.46 (7.1%) in r²SCAN+rVV10, 5.67 (9.1%) in optB88-vdW and 4.88 (7.8%) in RPBE. So rev-vdW-DF2 missed our pass mark (the same).", "Against 15 barriers of small molecules on Ru, Rh, Ir and NiAl, derived from measurements (three are those of functionals that match molecular beams, one of them RPBE), the mean absolute error was 0.41 eV (46% of the mean size) in rev-vdW-DF2, 0.50 (55%) in r²SCAN+rVV10, 0.35 (39%) in optB88-vdW and 0.16 (18%) in RPBE. On average rev-vdW-DF2 put the 7 from the gas 0.56 eV (77%) too low, the 5 splittings on the surface 0.29 eV (31%) too low and the 3 recombinations 0.28 eV (22%) too high. In rev-vdW-DF2, 29 differences between them of over 0.2 eV (0.87 on average) were 58% off, and 86% had the right sign. So rev-vdW-DF2 missed our pass mark (0.2 eV and 25%, with differences under 50% off and 85% right in sign). RPBE met it. Trends between faces are barely tested. No measured case had a halogen, a precursor or a large ligand, or was on Mo or a silicide.", "Against 9 binding energies of H, O and small molecules on Ru, Rh and Ir, derived from measurements, the mean absolute error was 0.33 eV (29% of the mean size) in rev-vdW-DF2, 0.49 (43%) in r²SCAN+rVV10, 0.33 (29%) in optB88-vdW and 0.29 (25%) in RPBE. In rev-vdW-DF2, all of them were too strong. RPBE's error is mostly that of NH₃ and two alkanes, which it binds too weakly or not at all. In rev-vdW-DF2, 7 differences between them of over 0.2 eV (0.61 on average) were 25% off, and 100% had the right sign. So rev-vdW-DF2 missed our pass mark (0.2 eV and 25%, with differences under 50% off and 85% right in sign). Trends between faces are barely tested. No measured case had a halogen, a precursor or a large ligand, or was on Mo or a compound."], "this_network": {"fragments": 59, "steps": {"with a saddle": 110, "with no saddle on their lowest proposed path": 2, "with an estimated top": 5, "dropped, since a fragment of theirs falls apart by itself": 2, "left out for want of a value": 1}, "layers": 11, "left_out": ["C2H5* → CH3* + CH2*"]}, "how_steps_are_given": "Each functional's list is the reaction energy and the barrier (electronic, in eV), and log10 of the rate constant per second at 200, 300 and 400 °C. All are for the bare face, and count from reactants that lie apart, so crowding changes them. A rate is the constant times each reactant's coverage, and a landing's is for one site at its dose's pressure. The bonds and the prefactor are rev-vdW-DF2's, and the prefactor goes with the electronic barrier at 300 °C. The lists of fastest steps rank only scissions, chosen transfers and desorption, and not additions or most other reverse steps, which may be faster.", "cycle": {"simulation": "rev-vdW-DF2's at 225 °C", "outcome": "self-limited growth", "its last cycle's balance for each Ir atom, to two figures, without traces but with side reactions, which an endless supply of gas can make huge": "Ir(CH2CHCH2)3(g) + 1.4e+07 O3(g) + 5.5 H2(g) → Ir(s) + 9 CO2(g) + 2.2e+07 O2(g) + 13 H2O(g)", "route": "One closed route along that cycle's net flows, for one unit of Ir. Others run beside it, so its net reaction needn't be the balance. On balance this route takes up no H2.", "net": {"reaction": "Ir(CH2CHCH2)3(g) + 51/2 O3(g) → Ir(s) + 9 CO2(g) + 51/2 O2(g) + 15/2 H2O(g)", "electronic energy, and free energy at 200, 300 and 400 °C with each gas at 1 bar, in eV": {"rev-vdW-DF2": [-88.22, -98.45, -100.68, -102.86], "r²SCAN+rVV10": [-100.27, -110.5, -112.73, -114.9], "optB88-vdW": [-89.44, -99.66, -101.89, -104.07], "RPBE": [-91.53, -101.75, -103.99, -106.16]}, "agreement": "The functionals agree on the sign at 300 °C, where they differ by up to 12.05 eV, or 11% of its mean size.", "by_other_methods": {"about": "Enthalpy at 298 K, partly from measurement. The gases and the solid's free atoms are in each method, in Gaussians, with rev-vdW-DF2's vibrations. The atoms condense by their elements' measured enthalpies of sublimation (CRC Handbook, 2000), and a compound forms from its elements in rev-vdW-DF2. It has no spin–orbit coupling, whose lowering of a heavy atom would put deposition further downhill. No rate or simulation uses it. Against the tabulated enthalpies of 12 reductions of gaseous halides and oxides by H₂, the mean absolute error was 0.46 eV (20% of the mean size) in ωB97M-V, 0.55 (23%) in ωB97M(2) and 0.35 (15%) in CCSD(T). So ωB97M-V missed our pass mark (0.5 eV and 15%). On the 26 reactions by which the slabs' methods were checked, the mean absolute error was 0.72 eV (21% of the mean size) in ωB97M-V, 0.85 (25%) in ωB97M(2) and 0.32 (9.4%) in CCSD(T). On the 3 that burn ligands, the mean absolute error was 1.68 eV (2.7% of the mean size) in ωB97M-V, 1.68 (2.7%) in ωB97M(2) and 0.32 (2.1%) in CCSD(T) (on the 1 that gave a value). No scored case had Rh or Ir.", "enthalpy_at_25_°C_eV": {"CCSD(T)": -97.44, "ωB97M-V": -105.14, "ωB97M(2)": -103.55}}}, "doses": [{"dose": "Ir(CH2CHCH2)3", "sum": "Ir(CH2CHCH2)3(g) → Ir(s) + 6 H2(g) + 3 CHC* + 3 C*", "steps": [{"step": "Ir(CH2CHCH2)3(g) → Ir(CH2CHCH2)3*", "rev-vdW-DF2": [-1.79, 0.0, 3.7, 3.6, 3.6], "r²SCAN+rVV10": [-2.21, 0.0, 3.7, 3.6, 3.6], "optB88-vdW": [-1.79, 0.0, 3.7, 3.6, 3.6], "RPBE": [-0.21, 0.0, 0.9, 0.5, 0.4]}, {"step": "Ir(CH2CHCH2)3* → Ir(CH2CHCH2)2(CH2CHCH)* + H*", "rev-vdW-DF2": [-3.83, 0.54, 9.1, 9.9, 10.5], "r²SCAN+rVV10": [-4.18, 0.54, 9.2, 10.0, 10.5], "optB88-vdW": [-3.63, 0.6, 8.5, 9.4, 10.1], "RPBE": [-2.69, 0.55, 9.0, 9.8, 10.4], "bonds_at_the_saddle": "C–H 1.47 Å", "log10_prefactor": 14.7}, {"step": "Ir(CH2CHCH2)2(CH2CHCH)* → Ir(CH2CHCH2)2* + CH2CHCH*", "rev-vdW-DF2": [-0.7, 0.34, 9.8, 10.5, 10.9], "r²SCAN+rVV10": [-0.86, 0.33, 10.0, 10.6, 11.0], "optB88-vdW": [-0.66, 0.31, 10.2, 10.7, 11.2], "RPBE": [-0.7, 0.27, 10.5, 11.1, 11.4], "bonds_at_the_saddle": "Ir–C 2.60 Å", "log10_prefactor": 13.5}, {"step": "Ir(CH2CHCH2)2* → Ir(CH2CHCH2)(CH2CHCH)* + H*", "rev-vdW-DF2": [-0.43, 0.35, 10.1, 10.6, 10.9], "r²SCAN+rVV10": [-0.5, 0.31, 10.5, 10.9, 11.2], "optB88-vdW": [-0.35, 0.45, 9.1, 9.7, 10.2], "RPBE": [-0.52, 0.38, 9.8, 10.3, 10.7], "bonds_at_the_saddle": "C–H 1.52 Å", "log10_prefactor": 13.6}, {"step": "Ir(CH2CHCH2)(CH2CHCH)* → Ir(CH2CHCH2)* + CH2CHCH*", "rev-vdW-DF2": [-0.19, 0.4, 8.9, 9.7, 10.2], "r²SCAN+rVV10": [-0.32, 0.4, 8.9, 9.6, 10.1], "optB88-vdW": [-0.12, 0.38, 9.1, 9.8, 10.3], "RPBE": [0.05, 0.36, 9.3, 10.0, 10.5], "bonds_at_the_saddle": "Ir–C 2.65 Å", "log10_prefactor": 13.2}, {"step": "Ir(CH2CHCH2)* → Ir(CH2CHCH)* + H*", "rev-vdW-DF2": [-0.29, 0.31, 10.6, 11.1, 11.4], "r²SCAN+rVV10": [-0.39, 0.26, 11.1, 11.4, 11.7], "optB88-vdW": [-0.2, 0.39, 9.7, 10.3, 10.7], "RPBE": [-0.25, 0.32, 10.5, 11.0, 11.3], "bonds_at_the_saddle": "C–H 1.53 Å", "log10_prefactor": 13.8}, {"step": "Ir(CH2CHCH)* → Ir* + CH2CHCH*", "rev-vdW-DF2": [-0.09, 0.55, 7.3, 8.3, 9.0], "r²SCAN+rVV10": [-0.15, 0.61, 6.7, 7.8, 8.6], "optB88-vdW": [-0.07, 0.52, 7.6, 8.5, 9.2], "RPBE": [0.08, 0.69, 5.8, 7.1, 7.9], "bonds_at_the_saddle": "Ir–C 2.51 Å", "log10_prefactor": 13.1}, {"step": "CH2CHCH* → CHCHCH* + H*", "times": "3", "rev-vdW-DF2": [-0.57, 0.08, 12.8, 12.9, 12.9], "r²SCAN+rVV10": [-0.63, 0.07, 13.0, 13.0, 13.0], "optB88-vdW": [-0.56, 0.1, 12.6, 12.7, 12.7], "RPBE": [-0.53, 0.1, 12.6, 12.7, 12.8], "bonds_at_the_saddle": "C–H 1.47 Å", "log10_prefactor": 13.6}, {"step": "CHCHCH* → C2H2* + CH*", "times": "3", "rev-vdW-DF2": [-0.63, 0.96, 3.3, 5.0, 6.2], "r²SCAN+rVV10": [-0.71, 0.93, 3.6, 5.2, 6.4], "optB88-vdW": [-0.52, 1.0, 2.8, 4.6, 5.9], "RPBE": [-0.61, 0.99, 3.0, 4.8, 6.0], "bonds_at_the_saddle": "C–C 2.02 Å", "log10_prefactor": 13.4}, {"step": "C2H2* → CHC* + H*", "times": "3", "rev-vdW-DF2": [0.21, 0.94, 4.5, 6.1, 7.2], "r²SCAN+rVV10": [0.11, 0.92, 4.7, 6.2, 7.3], "optB88-vdW": [0.27, 1.0, 3.9, 5.6, 6.8], "RPBE": [0.26, 0.98, 4.1, 5.7, 6.9], "bonds_at_the_saddle": "C–H 1.47 Å", "log10_prefactor": 14.3}, {"step": "CH* → C* + H*", "times": "3", "rev-vdW-DF2": [0.09, 1.03, 3.5, 5.2, 6.5], "r²SCAN+rVV10": [0.01, 1.06, 3.3, 5.0, 6.3], "optB88-vdW": [0.13, 1.09, 2.9, 4.8, 6.1], "RPBE": [0.14, 1.08, 3.0, 4.8, 6.1], "bonds_at_the_saddle": "C–H 1.46 Å", "log10_prefactor": 14.3}, {"step": "2 H* → H2*, with no saddle by assumption", "times": "6", "note": "Many starts of H2* fell apart as they relaxed on the learned potential PET-MAD, so the simulation lets it split and rejoin with no saddle, beside any path that has one. DFT didn't test that.", "reaction_energy_eV": {"rev-vdW-DF2": 1.24, "r²SCAN+rVV10": 1.51, "optB88-vdW": 1.13, "RPBE": 1.04}}, {"step": "H2* → H2(g)", "times": "6", "rev-vdW-DF2": [0.05, 0.05, 11.7, 11.6, 11.6], "r²SCAN+rVV10": [0.07, 0.07, 11.5, 11.5, 11.4], "optB88-vdW": [0.06, 0.06, 11.5, 11.5, 11.5], "RPBE": [-0.03, 0.0, 12.6, 12.3, 12.2], "log10_prefactor": 12.1}, {"step": "Ir* → Ir(s)", "reaction_energy_eV": {"rev-vdW-DF2": -0.85, "r²SCAN+rVV10": -0.91, "optB88-vdW": -0.74, "RPBE": -0.7}}]}, {"dose": "O3", "sum": "51/2 O3(g) + 3 CHC* + 3 C* → 9 CO2(g) + 51/2 O2(g) + 3/2 H2O(g) + 6 O*", "steps": [{"step": "O3(g) → O2* + O*", "times": "51/2", "note": "No minimum was found for O3*, whose pieces stand for it.", "rev-vdW-DF2": [-5.43, 0.0, 5.1, 5.0, 5.0], "r²SCAN+rVV10": [-5.93, 0.0, 5.1, 5.0, 5.0], "optB88-vdW": [-5.52, 0.0, 5.1, 5.0, 5.0], "RPBE": [-4.49, 0.0, 5.1, 5.0, 5.0]}, {"step": "O2* → O2(g)", "times": "51/2", "rev-vdW-DF2": [2.0, 2.0, -4.0, -0.4, 2.1], "r²SCAN+rVV10": [1.94, 1.94, -3.5, 0.0, 2.5], "optB88-vdW": [2.02, 2.02, -4.3, -0.6, 1.9], "RPBE": [1.32, 1.32, 3.2, 5.5, 7.1], "log10_prefactor": 17.1}, {"step": "CHC* + O* → CHCO*", "times": "3", "rev-vdW-DF2": [0.01, 1.58, -3.9, -1.0, 1.1], "r²SCAN+rVV10": [0.12, 1.69, -5.1, -1.9, 0.3], "optB88-vdW": [-0.01, 1.53, -3.4, -0.5, 1.5], "RPBE": [-0.21, 1.57, -3.9, -0.9, 1.1], "bonds_at_the_saddle": "C–O 1.89 Å", "log10_prefactor": 12.9}, {"step": "CHCO* + O* → CHC(O)O*", "times": "3", "note": "Its lowest proposed path had no saddle. Any further barrier is the height of a pose on that path over the lowest one.", "rev-vdW-DF2": [-0.08, 0.49, 8.3, 9.3, 10.1], "r²SCAN+rVV10": [-0.13, 0.49, 8.3, 9.3, 10.1], "optB88-vdW": [-0.1, 0.43, 8.9, 9.8, 10.5], "RPBE": [-0.11, 0.45, 8.7, 9.7, 10.4], "log10_prefactor": 13.6}, {"step": "CHC(O)O* + O* → CC(O)O* + OH*", "times": "3", "rev-vdW-DF2": [0.2, 0.73, 6.4, 7.6, 8.4], "r²SCAN+rVV10": [0.21, 0.77, 6.0, 7.2, 8.0], "optB88-vdW": [0.29, 0.79, 5.8, 7.0, 7.9], "RPBE": [0.06, 0.81, 5.5, 6.8, 7.7], "bonds_at_the_saddle": "C–H 1.38 Å, H–O 1.26 Å", "log10_prefactor": 14.0}, {"step": "CC(O)O* → CO2* + C*", "times": "3", "rev-vdW-DF2": [-0.49, 0.61, 7.7, 8.8, 9.6], "r²SCAN+rVV10": [-0.72, 0.63, 7.5, 8.6, 9.4], "optB88-vdW": [-0.42, 0.59, 7.9, 8.9, 9.7], "RPBE": [-0.15, 0.55, 8.3, 9.3, 10.0], "bonds_at_the_saddle": "C–C 2.05 Å", "log10_prefactor": 14.1}, {"step": "2 OH* → H2O* + O*", "times": "3/2", "rev-vdW-DF2": [0.47, 0.47, 9.8, 10.8, 11.4], "r²SCAN+rVV10": [0.59, 0.59, 8.5, 9.7, 10.6], "optB88-vdW": [0.47, 0.47, 9.8, 10.8, 11.3], "RPBE": [0.35, 0.35, 10.9, 11.2, 11.5], "bonds_at_the_saddle": "O–H 1.22 Å, H–O 1.22 Å", "log10_prefactor": 14.9}, {"step": "H2O* → H2O(g)", "times": "3/2", "rev-vdW-DF2": [0.56, 0.56, 9.5, 10.3, 10.9], "r²SCAN+rVV10": [0.72, 0.72, 7.8, 9.0, 9.7], "optB88-vdW": [0.56, 0.56, 9.5, 10.3, 10.9], "RPBE": [0.14, 0.14, 13.0, 13.1, 13.1], "log10_prefactor": 15.3}, {"step": "C* + O* → CO*", "times": "6", "rev-vdW-DF2": [-0.7, 1.42, -2.4, 0.2, 2.1], "r²SCAN+rVV10": [-0.64, 1.54, -3.7, -0.9, 1.2], "optB88-vdW": [-0.81, 1.34, -1.6, 0.9, 2.7], "RPBE": [-1.04, 1.44, -2.6, 0.1, 2.0], "bonds_at_the_saddle": "C–O 2.00 Å", "log10_prefactor": 12.7}, {"step": "CO* + O* → CO2*", "times": "6", "rev-vdW-DF2": [0.86, 0.95, 2.3, 4.0, 5.2], "r²SCAN+rVV10": [0.84, 1.04, 1.4, 3.3, 4.6], "optB88-vdW": [0.95, 1.0, 1.4, 3.2, 4.5], "RPBE": [1.14, 1.14, -0.6, 1.6, 3.1], "bonds_at_the_saddle": "C–O 1.71 Å", "log10_prefactor": 12.4}, {"step": "CO2* → CO2(g)", "times": "9", "rev-vdW-DF2": [0.3, 0.3, 13.0, 13.1, 13.1], "r²SCAN+rVV10": [0.59, 0.59, 10.5, 11.6, 12.3], "optB88-vdW": [0.24, 0.24, 13.0, 13.1, 13.1], "RPBE": [-0.64, 0.0, 13.0, 13.1, 13.1], "log10_prefactor": 15.7}]}, {"dose": "H2", "sum": "6 H2(g) + 6 O* → 6 H2O(g)", "steps": [{"step": "H2(g) → H2*", "times": "6", "rev-vdW-DF2": [-0.05, 0.0, 5.8, 5.7, 5.7], "r²SCAN+rVV10": [-0.07, 0.0, 5.8, 5.7, 5.7], "optB88-vdW": [-0.06, 0.0, 5.8, 5.7, 5.7], "RPBE": [0.03, 0.03, 5.8, 5.7, 5.7]}, {"step": "H2* → 2 H*, with no saddle by assumption", "times": "6", "note": "Many starts of H2* fell apart as they relaxed on the learned potential PET-MAD, so the simulation lets it split and rejoin with no saddle, beside any path that has one. DFT didn't test that.", "reaction_energy_eV": {"rev-vdW-DF2": -1.24, "r²SCAN+rVV10": -1.51, "optB88-vdW": -1.13, "RPBE": -1.04}}, {"step": "H* + O* → OH*", "times": "12", "rev-vdW-DF2": [-0.02, 0.82, 5.0, 6.5, 7.5], "r²SCAN+rVV10": [-0.02, 0.93, 3.8, 5.5, 6.7], "optB88-vdW": [-0.04, 0.86, 4.6, 6.1, 7.2], "RPBE": [-0.07, 0.84, 4.8, 6.2, 7.3], "bonds_at_the_saddle": "O–H 1.40 Å", "log10_prefactor": 13.6}, {"step": "2 OH* → H2O* + O*", "times": "6", "values": "as above"}, {"step": "H2O* → H2O(g)", "times": "6", "values": "as above"}]}]}, "competing_reactions": {"fastest_steps_of_each_reactant_and_ligand": {"Ir(CH2CHCH2)3*": [{"step": "Ir(CH2CHCH2)3* + O* → Ir(CH2CHCH2)2(CH2CHCH)* + OH*", "rev-vdW-DF2": [-3.85, 0.33, 10.5, 11.0, 11.3], "r²SCAN+rVV10": [-4.19, 0.27, 11.1, 11.4, 11.7], "optB88-vdW": [-3.67, 0.39, 9.9, 10.4, 10.8], "RPBE": [-2.76, 0.49, 8.8, 9.5, 10.0], "bonds_at_the_saddle": "C–H 1.33 Å, H–O 1.33 Å", "log10_prefactor": 13.8}, {"step": "Ir(CH2CHCH2)3* → Ir(CH2CHCH2)2(CH2CHCH)* + H*", "values": "as above"}, {"step": "Ir(CH2CHCH2)3* + H* → Ir(CH2CHCH2)2* + CH3CHCH2*", "note": "Its top isn't a converged saddle, but is held where a learned potential's was.", "rev-vdW-DF2": [-3.6, 0.38, 9.0, 9.6, 10.1], "r²SCAN+rVV10": [-3.8, 0.45, 8.2, 9.0, 9.6], "optB88-vdW": [-3.58, 0.32, 9.6, 10.1, 10.5], "RPBE": [-2.82, 0.33, 9.5, 10.1, 10.5], "log10_prefactor": 13.0}, {"step": "Ir(CH2CHCH2)3* → Ir(CH2CHCH2)3(g)", "rev-vdW-DF2": [1.79, 1.79, -1.1, 2.3, 4.5], "r²SCAN+rVV10": [2.21, 2.21, -5.6, -1.5, 1.4], "optB88-vdW": [1.79, 1.79, -1.1, 2.2, 4.5], "RPBE": [0.21, 0.21, 13.0, 13.1, 13.1], "log10_prefactor": 18.0}], "H2*": [{"step": "H2* → 2 H*, with no saddle by assumption", "values": "as above"}, {"step": "H2* → H2(g)", "values": "as above"}], "CH2CHCH2*": [{"step": "CH2CHCH2* → CH2CHCH* + H*", "rev-vdW-DF2": [-0.36, 0.31, 10.9, 11.3, 11.6], "r²SCAN+rVV10": [-0.56, 0.23, 11.8, 12.0, 12.2], "optB88-vdW": [-0.23, 0.39, 10.0, 10.6, 11.0], "RPBE": [-0.2, 0.38, 10.1, 10.7, 11.0], "bonds_at_the_saddle": "C–H 1.51 Å", "log10_prefactor": 14.0}, {"step": "CH2CHCH2* + O* → CH2CHCH* + OH*", "rev-vdW-DF2": [-0.39, 0.89, 4.8, 6.1, 7.1], "r²SCAN+rVV10": [-0.58, 0.93, 4.3, 5.7, 6.8], "optB88-vdW": [-0.27, 0.96, 4.0, 5.5, 6.6], "RPBE": [-0.28, 0.98, 3.7, 5.3, 6.4], "bonds_at_the_saddle": "C–H 1.40 Å, H–O 1.22 Å", "log10_prefactor": 14.0}]}, "the_precursor_alone": {"about": "One dose and purge of the precursor on the clean face at 400 °C, in rev-vdW-DF2's simulation.", "gases_given_off_less_taken_up_per_nm2": {"H2(g)": 6.7, "Ir(CH2CHCH2)3(g)": -0.99, "C2H2(g)": 0.13}, "left_on_each_nm2": {"C*": 4.9, "CHC*": 1.3, "C2*": 0.61}, "one_of_its_routes": "Ir(CH2CHCH2)3(g) → Ir(s) + 6 H2(g) + 3 CHC* + 3 C*", "steps": [{"step": "Ir(CH2CHCH2)3(g) → Ir(CH2CHCH2)3*", "values": "as above"}, {"step": "Ir(CH2CHCH2)3* → Ir(CH2CHCH2)2(CH2CHCH)* + H*", "values": "as above"}, {"step": "Ir(CH2CHCH2)2(CH2CHCH)* → Ir(CH2CHCH2)2* + CH2CHCH*", "values": "as above"}, {"step": "Ir(CH2CHCH2)2* → Ir(CH2CHCH2)(CH2CHCH)* + H*", "values": "as above"}, {"step": "Ir(CH2CHCH2)(CH2CHCH)* → Ir(CH2CHCH2)* + CH2CHCH*", "values": "as above"}, {"step": "Ir(CH2CHCH2)* → Ir(CH2CHCH)* + H*", "values": "as above"}, {"step": "Ir(CH2CHCH)* → Ir* + CH2CHCH*", "values": "as above"}, {"step": "CH2CHCH* → CHCHCH* + H*", "times": "3", "values": "as above"}, {"step": "CHCHCH* → C2H2* + CH*", "times": "3", "values": "as above"}, {"step": "C2H2* → CHC* + H*", "times": "3", "values": "as above"}, {"step": "CH* → C* + H*", "times": "3", "values": "as above"}, {"step": "2 H* → H2*, with no saddle by assumption", "times": "6", "values": "as above"}, {"step": "H2* → H2(g)", "times": "6", "values": "as above"}, {"step": "Ir* → Ir(s)", "values": "as above"}]}, "by_thermodynamics": {"about": "Each reactant's most favourable overall reaction by itself or with the film, whatever its rate, among the calculated solids and this network's gases, by rev-vdW-DF2's free energy at 300 °C.", "Ir(CH2CHCH2)3": {"reaction": "Ir(CH2CHCH2)3(g) → Ir(s) + 21/4 C(s) + 15/4 CH4(g)", "electronic energy, and free energy at 200, 300 and 400 °C with each gas at 1 bar, in eV": {"rev-vdW-DF2": [-5.59, -7.32, -7.64, -7.96], "r²SCAN+rVV10": [-5.74, -7.47, -7.79, -8.11], "optB88-vdW": [-5.63, -7.36, -7.69, -8.0], "RPBE": [-5.03, -6.76, -7.09, -7.4]}, "agreement": "The functionals agree on the sign at 300 °C, where they differ by up to 0.70 eV, or 9% of its mean size."}, "O3": {"reaction": "3/2 Ir(s) + O3(g) → 3/2 IrO2(s)", "electronic energy, and free energy at 200, 300 and 400 °C with each gas at 1 bar, in eV": {"rev-vdW-DF2": [-5.52, -4.38, -4.16, -3.93], "r²SCAN+rVV10": [-6.27, -5.12, -4.9, -4.68], "optB88-vdW": [-5.96, -4.81, -4.59, -4.37], "RPBE": [-4.19, -3.04, -2.82, -2.6]}, "agreement": "The functionals agree on the sign at 300 °C, where they differ by up to 2.08 eV, or 51% of its mean size."}, "H2": "none"}, "decomposition_in_the_gas": {"method": "Single points in Gaussian bases in our DFT code, on PBE0-D3(BJ) structures, for the single steps that a search with the learned potential OrbMol-v2 found likeliest. Saddles have transition-state theory's rates, and bonds that break without one a ceiling, from rejoining at every collision. The rates are for 10 Pa of the vapour in 100 Pa of N2, and are forward ones alone, so less is lost where the products rejoin. Surfaces, chains and routes of several steps aren't counted, and can be far faster. Against 5 measured rates of silanes' and aluminium alkyls' eliminations at high pressure, the rates were off by a mean factor of 18.1 in ωB97M-V, 19.8 in PBE0-D3(BJ) and 86.0 in r²SCAN-D4. As free-energy barriers, in ωB97M-V, 8 differences between them of over 0.2 eV (0.68 on average) were 29% off, and 100% had the right sign. So ωB97M-V missed our pass mark (tenfold, with differences under 50% off and 85% right in sign). No transition metal's rate was checked, nor the slowing at low pressure. These rates aren't in the simulation.", "Ir(CH2CHCH2)3": {"no_result": "It isn't given here."}, "O3": {"fastest_at_400_°C": "O3 → O2 + O", "log10 of a ceiling on the calculated channels' forward rate per second at 200, 300 and 400 °C": {"ωB97M-V": [0.5, 1.8, 2.7], "PBE0-D3(BJ)": [0.5, 1.8, 2.7], "r²SCAN-D4": [-1.4, 0.2, 1.4], "ωB97M(2)": [0.3, 1.6, 2.5], "CCSD(T)": [-1.6, 0.1, 1.3]}}, "H2": {"fastest_at_400_°C": "H2 → 2 H", "log10 of a ceiling on the calculated channels' forward rate per second at 200, 300 and 400 °C": {"ωB97M-V": [-39.8, -31.6, -25.8], "PBE0-D3(BJ)": [-38.0, -30.1, -24.5], "r²SCAN-D4": [-39.4, -31.3, -25.6], "ωB97M(2)": [-39.8, -31.6, -25.8], "CCSD(T)": [-40.2, -31.9, -26.1]}}}}, "simulated_growth": {"about": "Simulated every 25 °C. Growth is the metal's atoms a nm² in the last cycle, and counts from 0.15. It's unlimited, as in chemical vapour deposition, if it's over 30 or if a dose of the precursor by itself still deposits over a quarter as much after 200 to 1,900 s of it, on the shared steps, which lack any traps or routes that this cycle's add. That deposit may then still be changing, by tenfold or more. What one reactant deposits otherwise is named at about that share, and etching is a net loss of the metal. Such rates assume an endless supply of gas. Self-limited growth needn't be saturated, since the cycle may clear the residues that stop a reactant by itself. A window is where growth is self-limited, the metal's share of the deposit is within 9 at.% of the film's, the precursor doesn't go on depositing with its residues, and no foreign solid is named. One is named only if it's favoured at the end of every dose (in unlimited growth, of the precursor's), among the elements and the incomplete set of compounds, nearly all binary, that were calculated. The face also has to hold over one atom a nm² of each of its foreign elements, even if only in whole ligands, so a solid may be favoured within a window too. Of several, the one that gains most for each of its atoms is named, though another may be more stable. Where the cycles swing, and no solid passes that test in all of them, one that passes it in over half of them is named. All four functionals put every checked deposition from a halide, a carbonyl or RuO4 too far uphill, by about half of its enthalpy's mean size, so a lack of growth, or etching, may be false even where they agree.", "doubt": "The precursor's carbon has no sink in the model's main runs, so any that stays shuts the face, and limits the growth by assumption. A lack of deposition by the precursor alone, or a window's upper end, is therefore no sign that it's stable. In the other limit, if its carbon can also become graphite with no barrier, which may be too easy, the precursor alone first goes on depositing at 150 °C in rev-vdW-DF2. Only bare C atoms and chains become graphite, so any other fragments can jam the face, and delay that by over 100 K. IrO2 or IrO3 leaves as fast as its vapour pressure in the model allows at 325 to 650 °C in rev-vdW-DF2; 500 to 650 °C in r²SCAN+rVV10; 350 to 650 °C in optB88-vdW. That rate is an upper bound, and the pressure can be several powers of ten off, so any etching, onset or end of growth there is unsure. At 100 °C in rev-vdW-DF2; 100 °C in r²SCAN+rVV10 the cycles don't settle, but swing, and their mean is given. Such swings need the model's uniform layer, and may not be real. Up to 400 °C the film is etched as IrO3 in only some functionals (375 to 400 °C in rev-vdW-DF2; 400 °C in optB88-vdW; 50 to 400 °C in RPBE), so that may be their error. At 50 °C that gas's vapour pressure is about 1e-21 Pa in rev-vdW-DF2, 1e-30 Pa in r²SCAN+rVV10, 1e-22 Pa in optB88-vdW and 1e2 Pa in RPBE.", "rev-vdW-DF2": {"outcomes": {"50 to 75 °C": "no growth of Ir", "100 to 350 °C": "self-limited growth", "375 to 650 °C": "etching"}, "°C": [100, 150, 200, 250, 300, 350, 400], "Ir in a cycle": [0.77, 1.3, 1.2, 1.1, 1.1, 0.64, -5.7], "Ir from the precursor alone, with no sink for its carbon": [0, 0, 0, 0, 0, 0, 0.0057], "Ir from the precursor alone, if its residues can form solids, and its carbon graphite, with no barrier": [0, 0.18, 3.7, 39, 430, 3300, 17000], "where_the_layer_swings_from_cycle_to_cycle_so_that_the_last_ones'_mean_is_given": "100 °C", "C left in broken ligands by its first dose": [12, 11, 11, 10, 9.8, 9.3, 8.7], "at_75_°C_where_the_cycles_give_no_growth": {"left_on_each_nm2": {"H*": 13, "CHCHCH*": 3.8}, "most_limiting_step": "CHCHCH* → C2H2* + CH*, in the dose and purge of H2. Its barrier on the bare face is 0.96 eV. Made ten times faster both ways, it raises the growth a few cycles later from 0.018 to 0.11, the most of 37 tried that pile up no residue. Over the last 20 of 200 more cycles the mean growth is 0.7 with that haste, and 0.018 without."}}, "r²SCAN+rVV10": {"outcomes": {"50 to 75 °C": "no growth of Ir", "100 to 525 °C": "self-limited growth", "550 °C": "no growth of Ir", "575 to 650 °C": "etching"}, "°C": [100, 150, 200, 250, 300, 350, 400], "Ir in a cycle": [0.55, 1.4, 1.3, 1.2, 1.2, 1.1, 1.1], "Ir from the precursor alone, with no sink for its carbon": [0, 0, 0, 0, 0, 0, 0.0065], "Ir from the precursor alone, if its residues can form solids, and its carbon graphite, with no barrier": [0, 0.036, 1.8, 15, 170, 1500, 8800], "where_the_layer_swings_from_cycle_to_cycle_so_that_the_last_ones'_mean_is_given": "100 °C", "C left in broken ligands by its first dose": [12, 12, 12, 11, 10, 10, 9.6], "at_75_°C_where_the_cycles_give_no_growth": {"left_on_each_nm2": {"H*": 14, "CHCHCH*": 4.1}, "most_limiting_step": "CH2CHCH2* + H* → CH3CHCH2*, in the dose and purge of H2. Its barrier on the bare face is 0.93 eV. Made ten times faster both ways, it raises the growth a few cycles later from 0.019 to 0.069, the most of 33 tried that pile up no residue. Over the last 20 of 200 more cycles the mean growth is 0.069 with that haste, and 0.019 without."}}, "optB88-vdW": {"outcomes": {"50 to 100 °C": "no growth of Ir", "125 to 375 °C": "self-limited growth", "400 to 650 °C": "etching"}, "°C": [100, 150, 200, 250, 300, 350, 400], "Ir in a cycle": [0.086, 1.3, 1.2, 1.2, 1.1, 0.92, -1.1], "Ir from the precursor alone, with no sink for its carbon": [0, 0, 0, 0, 0, 0, 0], "Ir from the precursor alone, if its residues can form solids, and its carbon graphite, with no barrier": [0, 0.16, 3.2, 34, 380, 2900, 16000], "C left in broken ligands by its first dose": [12, 11, 11, 10, 9.9, 9.3, 8.4], "at_100_°C_where_the_cycles_give_no_growth": {"left_on_each_nm2": {"H*": 5.7, "CHCHCH*": 3.6, "C2H2*": 0.079}, "most_limiting_step": "CHCHCH* → C2H2* + CH*, in the dose and purge of H2. Its barrier on the bare face is 1.00 eV. Made ten times faster both ways, it raises the growth a few cycles later from 0.086 to 1.3, the most of 34 tried that pile up no residue. Over the last 20 of 200 more cycles the mean growth is 1.3 with that haste, and 0.086 without."}}, "RPBE": {"outcomes": {"50 to 650 °C": "etching"}, "°C": [100, 150, 200, 250, 300, 350, 400], "Ir in a cycle": [-1500, -16000000, -15000000, -14000000, -12000000, -11000000, -10000000], "Ir from the precursor alone, with no sink for its carbon": [0, 0, 0, 0, 0, 0, 0], "Ir from the precursor alone, if its residues can form solids, and its carbon graphite, with no barrier": [0, 0, 0, 0, 0, 0, 0], "C left in broken ligands by its first dose": [0.068, 0.13, 0.23, 0.35, 0.52, 0.74, 0.96]}, "rev-vdW-DF2, if every adsorbate crowds every other": {"50 to 75 °C": "no growth of Ir, with solid C favoured", "100 to 150 °C": "self-limited growth, with solid C favoured", "175 to 350 °C": "self-limited growth", "375 to 650 °C": "etching"}}, "one_simulated_cycle": {"about": "Cycle 3 of rev-vdW-DF2's simulation at 225 °C, on each nm². Only the largest amounts are given.", "doses": [{"dose": "Ir(CH2CHCH2)3", "gases_given_off_less_taken_up": {"H2(g)": 7.0, "Ir(CH2CHCH2)3(g)": -1.2}, "left_after_its_purge": {"CHC*": 3.5, "C*": 3.4}}, {"dose": "O3", "gases_given_off_less_taken_up": {"O2(g)": 26000000, "O3(g)": -17000000, "CO2(g)": 10, "H2O(g)": 1.8}, "left_after_its_purge": {"O*": 13}}, {"dose": "H2", "gases_given_off_less_taken_up": {"H2(g)": -13, "H2O(g)": 13}, "left_after_its_purge": {}}]}, "simulated_window_up_to_400_°C": {"rev-vdW-DF2": "100 to 350 °C", "r²SCAN+rVV10": "100 to 400 °C", "optB88-vdW": "125 to 375 °C", "RPBE": "none", "agreement": "The functionals disagree on whether there is one.", "rev-vdW-DF2, if every adsorbate crowds every other": "175 to 350 °C", "rev-vdW-DF2, if the steps whose tops weren't found have no barrier": "100 to 350 °C", "what the precursor's own deposition leaves of each window if its carbon can also become graphite with no barrier": {"rev-vdW-DF2": "100 to 150 °C", "r²SCAN+rVV10": "100 to 175 °C", "optB88-vdW": "125 to 150 °C"}, "caveat": "Within rev-vdW-DF2's window, a long dose of the precursor by itself favours solid C. It might go on decomposing on that solid, which the model can't show, so a real window may end far lower.", "solids_within_a_cycle": "At 225 °C rev-vdW-DF2 favours solid C after Ir(CH2CHCH2)3, by 1.26 eV an atom; and IrO2 after O3, by 0.49 eV an atom. The model keeps such atoms on top, for another dose to remove, so a real film may be less pure, or that solid."}}